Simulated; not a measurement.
{"formula": "Zr6MoZn5", "space_group": "Cmmm", "property": "Bader charges", "method": {"name": "r²SCAN, with Bader's analysis of the density", "program": "our DFT code", "known_error": "In our tests on over 100 crystals, our DFT code's and VASP's mean charges of an element differed by 0.01 e in the median, and by about 0.3 e at most, in perchlorates, where our DFT code's match a calculation with all the electrons."}, "notes": ["Sites are numbered by element in the order of the structure's list, and are given only where an element's atoms differ by 0.05 e or more.", "A Bader charge is not an oxidation state: in a salt it's usually smaller, and in an alloy it also counts how the atoms share the space.", "Our own script averages the atoms' charges, and gives any maximum of the density on a bond between two like atoms of a non-metal or metalloid to those atoms.", "Electrons between the atoms, as in an electride, count as an atom's unless the density has a maximum there."], "values": {"mean_charges_e": {"Zr": 1.15, "Mo": -1.45, "Zn": -1.09}, "charges_of_unlike_sites_e": {"Zn1": -1.06, "Zn2": -1.05, "Zn3": -1.15}, "mean_basin_volumes_Å3": {"Zr": 16.3, "Mo": 24.1, "Zn": 19.9}}, "structure": {"cell": {"a": 4.721, "b": 14.102, "c": 6.656}, "sites": [["Zr", "4k", 0, 0, 0.2499], ["Zr", "8n", 0, 0.3346, 0.2478], ["Mo", "2b", 0.5, 0, 0], ["Zn", "2c", 0.5, 0, 0.5], ["Zn", "4i", 0, 0.1638, 0], ["Zn", "4j", 0, 0.1685, 0.5]], "relaxed_in": "r²SCAN", "starting_structure": "a calculated one from the Alexandria database"}, "ground_state": {"method": "r²SCAN", "program": "our DFT code", "energy_above_hull_meV_per_atom": 0, "magnetic_order": "none"}, "run_times": {"this_property": ["Our DFT code, r²SCAN single point with Bader charges (12 atoms, 384 k-points): 71 s on 4 vCPUs (AMD EPYC)."]}}